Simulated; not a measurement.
{"formula": "SrWON2", "space_group": "Pca2_1", "property": "lattice thermal conductivity", "of": {"temperature_K": 300}, "method": {"name": "the phonons' Boltzmann equation with three-phonon, four-phonon and isotope scattering, and wave-like tunnelling between branches, on forces from r²SCAN", "program": "The DFT code, phono3py 4.13 and FourPhonon 1.3, with our own scripts for the force constants", "known_error": "In our test of r²SCAN near 300 K on 44 crystals that are bonded in three dimensions, it lay typically 13% above single crystals' measured values and 50% above polycrystals', and one in ten was off by a factor of 2."}, "notes": ["The crystal is taken as perfectly ordered, and any mixing of its elements on one kind of site, as in a solid solution, would usually lower the conductivity, and greatly if their masses differ widely.", "The conductivity is a mean over directions, for the perfect lattice as it is at 0 K, whether or not that survives to this temperature.", "The force constants were fitted to the forces in 70 randomly displaced supercells, with Born charges found by perturbation theory with r²SCAN.", "The strongest bonds set the cubic forces' share, which says little of a loosely held atom.", "The carriers' medians are weighted by the heat that each mode carries, and that of the free path needn't be the product of the other two. These medians follow whichever modes still carry the heat, so more scattering can raise them.", "Branches are counted from the lowest at each wavevector.", "The phonons' mesh has 405 wavevectors, and a listed mode's share of the heat is that of all its equivalent wavevectors together. The modes nearest Γ also stand for the longer waves that the mesh misses, so their shares, and those of the lowest frequencies, depend on the mesh.", "Tunnelling between branches is in the conductivity, and is left out of the shares of the heat and of the medians.", "An element's sites are numbered in the order in which the structure lists them.", "Wavevectors q are in the reciprocal axes of the conventional cell.", "The values leave out spin–orbit coupling.", "The remaining notes are on the crystal's structure and ground state.", "The gap in r²SCAN is typically 20 to 30% too narrow, by our tests."], "values": {"conductivity_W_per_m_K": 5.8, "conductivity_by_axis_W_per_m_K": {"a": 6.2, "b": 6.1, "c": 5.1}, "isotopically_pure_conductivity_W_per_m_K": 5.8, "conductivity_in_100_nm_grains_W_per_m_K": 4.5, "conductivity_by_axis_within_one_100_nm_grain_W_per_m_K": {"a": 4.9, "b": 4.7, "c": 3.9}, "frequency_below_which_heat_is_carried_in_100_nm_grains_cm-1": {"50%": 91, "90%": 375}, "percent_of_heat_by_the_lowest_three_branches_in_100_nm_grains": 47, "lattice_thermal_diffusivity_mm2_per_s": 2.4, "isochoric_heat_capacity_MJ_per_m3_K": 2.45, "heat_carriers": {"median_free_path_nm": 18, "median_speed_km_per_s": 2.8, "median_lifetime_ps": 7.0, "percent_of_heat_capacity_that_carries_half_the_heat": 1.9}, "frequency_below_which_heat_is_carried_cm-1": {"50%": 73, "90%": 337}, "percent_of_heat_by_frequency_cm-1": {"0 to 50": 29, "50 to 100": 35, "100 to 150": 11, "150 to 200": 6, "200 to 250": 2, "250 to 300": 4, "300 to 350": 4, "350 to 400": 2, "400 to 450": 2, "over 450": 4}, "percent_of_heat_by_branch": {"1": 19, "2": 20, "3": 19, "4": 4, "5": 3, "6": 1, "7 to 60": 34}, "modes_that_carry_the_most_heat": [{"branch": 3, "at": "q = (0, 1/9, 1/5)", "equivalent_wavevectors": 4, "frequency_cm-1": 59, "speed_km_per_s": 5.7, "lifetime_ps": 14, "percent_of_heat": 2.3}, {"branch": 3, "at": "q = (0, 1/9, 0)", "equivalent_wavevectors": 2, "frequency_cm-1": 42, "speed_km_per_s": 6.1, "lifetime_ps": 24, "percent_of_heat": 2.2}, {"branch": 3, "at": "q = (1/9, 0, 0)", "equivalent_wavevectors": 2, "frequency_cm-1": 40, "speed_km_per_s": 5.7, "lifetime_ps": 22, "percent_of_heat": 1.8}, {"branch": 3, "at": "q = (1/9, 1/9, 1/5)", "equivalent_wavevectors": 8, "frequency_cm-1": 68, "speed_km_per_s": 4.8, "lifetime_ps": 9.3, "percent_of_heat": 1.8}, {"branch": 3, "at": "q = (1/9, 1/9, 0)", "equivalent_wavevectors": 4, "frequency_cm-1": 53, "speed_km_per_s": 5.5, "lifetime_ps": 14, "percent_of_heat": 1.8}, {"branch": 1, "at": "q = (0, 0, 1/5)", "equivalent_wavevectors": 2, "frequency_cm-1": 29, "speed_km_per_s": 3.5, "lifetime_ps": 47, "percent_of_heat": 1.8}, {"branch": 3, "at": "q = (1/9, 0, 1/5)", "equivalent_wavevectors": 4, "frequency_cm-1": 57, "speed_km_per_s": 5.2, "lifetime_ps": 13, "percent_of_heat": 1.8}, {"branch": 2, "at": "q = (1/9, 1/9, 1/5)", "equivalent_wavevectors": 8, "frequency_cm-1": 45, "speed_km_per_s": 3.3, "lifetime_ps": 17, "percent_of_heat": 1.6}], "heat_capacity_weighted_anharmonic_linewidth_percent_of_frequency": 1.6, "cubic_forces_at_classical_thermal_displacements_percent_of_harmonic": 13, "four_phonon_percent_of_heat_carrying_phonons_scattering": 7, "tunnelling_percent_of_conductivity": 8}, "structure": {"cell": {"a": 5.558, "b": 5.577, "c": 8.393}, "sites": [["Sr", "4a", 0.2424, 0.2456, 0], ["W", "4a", 0.2363, 0.7381, 0.2396], ["O", "4a", 0.0441, 0.032, 0.2762], ["N", "4a", 0.0088, 0.4811, 0.7685], ["N", "4a", 0.2477, 0.7599, 0.0267]], "relaxed_in": "r²SCAN", "starting_structure": "a calculated one from the Open Quantum Materials Database"}, "ground_state": {"method": "r²SCAN", "program": "dft", "energy_above_hull_meV_per_atom": 6, "magnetic_order": "none"}, "notes_on_the_results": {"notes": ["The conductivity would be 7% higher without four-phonon scattering, and unchanged in the relaxation-time approximation.", "Our own correction for the longest sound waves, which phono3py's mesh samples poorly, gives 10% of the conductivity.", "The grains' walls are taken to scatter every phonon. The conductivity in grains includes 0.47 W/(m K) of tunnelling, which was calculated again with the walls' scattering added to the modes' widths. The values by axis within one grain include tunnelling.", "Tunnelling isn't calculated again for the mean values without four-phonon scattering and with one isotope of each element, but is held at 0.47 W/(m K).", "By the fitted force constants, the lowest optical mode at Γ is 82 cm⁻¹, with 39% of its kinetic energy on O, 35% on N (23% on N2 and 12% on N1) and 22% on Sr; and the lowest mode of the waves that double the cell, at q = (0, 0, 1/2), is 64 cm⁻¹, moving the atoms mostly along a, with 64% of its kinetic energy on W and 26% on Sr. A mode can be low because its atoms are heavy, so these shares needn't show which atom is held most loosely.", "A separate calculation of its harmonic spectrum, by frozen waves, found no imaginary mode at its own wavevectors.", "The remaining notes are on the crystal's structure and ground state.", "The crystal lies 6 meV per atom above another structure of this formula, one from OQMD in space group P1."]}, "run_times": {"this_property": ["Drawing of randomly displaced supercells: 2 s on 4 vCPUs (Intel Xeon).", "r²SCAN single point, 74 runs: from 11 s (60 atoms, 6 k-points) to 68 s (100 atoms, 12 k-points) on 16 vCPUs, summing to 33 min.", "r²SCAN DFPT permittivity and Born charges with their ground state (20 atoms, 90 k-points, further k-points of its own for the field's response): 1.9 min on 16 vCPUs (Intel Xeon).", "phono3py and FourPhonon, phonon Boltzmann transport with three-phonon scattering and randomly sampled four-phonon processes, after a fit of force constants to given forces (20 atoms, 405 three-phonon q-points): 6.6 min on 16 vCPUs (AMD EPYC).", "Together these used 11 vCPU-hours."]}}